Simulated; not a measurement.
{"material": "amorphous Si₆₇Al₂₁Zr₁₂ oxynitride with 64% N", "family": "silicate glasses and oxynitrides", "design": {"base": "Si", "second": "Zr", "second_percent": 12, "third": "Al", "third_percent": 21, "fourth": null, "fourth_percent": 0, "nitrogen": 64}, "nominal_atomic_percent": {"Al": 8.62, "N": 37.72, "O": 21.22, "Si": 27.51, "Zr": 4.93}, "method": "One cell of this glass, which learned potentials quenched from the melt and DFT then relaxed. One cell's values scatter about the glass's. Springs kept the hot anions from pairing. So fast a quench leaves more disorder than a real glass has, and the composition may really crystallise or unmix. VASP then calculated the cells in r²SCAN+rVV10 at one k-point, without spin. A cell counts as relaxed if no force is over 0.15 eV/Å. A learned potential proposes how the ions follow a strain or a field, and directions in which it slides are pinned. That can leave one cell's modulus a fifth too high. The moduli are Voigt's averages, an upper bound. Neighbours are counted within 1.32 times the cation's usual distance to its three nearest anions, and their means are over the cations. The mean bond length averages each kind of bond's median. The formation energy is from the elements' crystals and molecules, whose runs had their own cutoff and k-meshes, with no correction. The electrons' responses are plain r²SCAN's. The spectrum is of independent electrons on a finer mesh, with the empty bands raised by HSE06's shift. Tauc's line is fitted where α is 30,000 to 200,000 per cm, and no gap is given where it ends well below the cells' lowest transitions. The index is at 633 nm, from ε∞ in a finite field, with that spectrum's dispersion.", "check_against_measurements": {"summary": "Against measurements on dense films and bulk glasses of oxides and oxynitrides, this method's mean error, and its root-mean-square error in a change, were: density 1% low and 5% (45 cases); Young's modulus 18% low and 21% (29 cases); index 1% high and 3% (34 cases); dielectric constant κ 3% low and 37% (76 cases); Tauc gap 13% low and 23% (31 cases, and 1 with no value). Over amorphous materials of all sorts, they were 1% high and 2% for 50 bond lengths, and 1% high and 13% for 53 coordination numbers. No formation energy or thermal conductivity was compared.", "properties": {"density": {"bar": "met", "least_change_taken_as_resolved": "12%"}, "Young's modulus": {"bar": "missed, with an error in a change of 21% (23% among films), against a bar of 11% and 64% for predicting no change", "least_change_taken_as_resolved": "26%"}, "refractive index": {"bar": "missed, with an error in a change of 4.1% among films, against a bar of 3.5% and 19% for predicting no change", "least_change_taken_as_resolved": "7%"}, "dielectric constant κ": {"bar": "missed, with an error in a change of 37% (45% among films), against a bar of 15% and 90% for predicting no change", "least_change_taken_as_resolved": "45%"}, "Tauc gap": {"bar": "missed, with an error in a change of 23%, against a bar of 9% and 39% for predicting no change", "least_change_taken_as_resolved": "26%"}, "mean bond length": {"bar": "missed, with an error in a change of 2.7% among films, against a bar of 2% and 22% for predicting no change", "least_change_taken_as_resolved": "4%"}, "mean coordination number": {"bar": "missed, with an error in a change of 13% (15% among films), against a bar of 10% and 69% for predicting no change", "least_change_taken_as_resolved": "17%"}}}, "atoms_in_the_cell": {"Al": 8, "N": 38, "O": 21, "Si": 28, "Zr": 5}, "density_g_per_cm3": 3.308, "youngs_modulus_gpa": 183.018, "mean_coordination": 4.268, "mean_bond_length_angstrom": 1.819, "formation_energy_ev_per_atom": -1.804, "static_dielectric_constant": 9.122, "refractive_index": 1.986, "tauc_gap_ev": 4.016, "bulk_modulus_gpa": 132.124, "shear_modulus_gpa": 72.104, "electronic_dielectric_constant": 3.82, "hse06_gap_between_levels_at_gamma_ev": 3.998, "failures": [], "structure_from_the_learned_potential": {"cubic_cell_side_angstrom": 10.537, "positions_angstrom": {"Al": [[4.296, 8.205, 5.636], [5.6, 6.708, 8.136], [4.245, 5.054, 5.942], [4.775, 4.136, 10.24], [6.957, 3.287, 1.462], [7.368, 8.617, 9.985], [2.791, 2.074, 4.13], [10.143, 8.374, 5.572]], "N": [[4.646, 2.08, 4.385], [5.53, 8.322, 4.268], [7.13, 5.64, 8.133], [2.582, 0.343, 3.343], [7.184, 1.192, 2.981], [7.339, 7.344, 0.815], [0.465, 3.95, 1.088], [0.338, 3.948, 6.301], [8.188, 8.355, 5.781], [8.364, 0.091, 7.58], [2.15, 7.479, 0.117], [3.612, 10.146, 0.675], [8.217, 2.955, 7.372], [4.603, 7.176, 1.269], [0.549, 6.776, 5.12], [1.282, 9.612, 9.409], [1.243, 2.135, 8.172], [8.384, 3.167, 0.337], [4.204, 5.813, 9.253], [5.768, 3.954, 6.187], [1.531, 1.561, 0.979], [5.297, 0.459, 9.154], [8.728, 8.067, 8.823], [5.998, 4.747, 0.981], [2.765, 8.273, 4.44], [6.342, 8.532, 8.309], [5.461, 10.283, 2.281], [2.969, 4.312, 7.066], [1.606, 6.244, 2.601], [7.628, 3.634, 3.183], [9.307, 5.779, 10.143], [8.934, 1.916, 5.197], [1.797, 3.309, 3.128], [9.919, 6.256, 7.482], [7.155, 10.165, 0.427], [8.945, 4.882, 5.171], [3.135, 4.733, 0.854], [6.013, 3.19, 8.894]], "O": [[0.233, 9.566, 4.447], [4.406, 9.573, 6.713], [0.178, 9.043, 7.11], [10.109, 7.777, 1.254], [6.074, 1.879, 0.608], [2.073, 2.02, 5.671], [9.009, 5.474, 2.06], [7.887, 9.027, 3.119], [9.83, 1.91, 2.711], [6.46, 1.192, 6.045], [2.237, 6.95, 7.677], [3.914, 8.685, 9.109], [1.527, 4.977, 9.209], [1.653, 8.88, 2.249], [4.283, 1.855, 7.13], [4.122, 1.863, 1.993], [3.233, 5.627, 4.613], [7.39, 6.531, 3.71], [4.757, 6.695, 6.565], [9.625, 1.021, 9.797], [3.731, 2.683, 9.709]], "Si": [[3.455, 6.314, 0.265], [1.675, 9.528, 3.8], [8.45, 2.173, 3.571], [9.303, 3.392, 6.006], [6.794, 4.023, 7.604], [7.951, 8.922, 7.427], [5.401, 0.287, 0.439], [1.733, 3.095, 6.805], [5.357, 1.335, 3.063], [8.903, 6.747, 0.96], [2.848, 0.811, 1.684], [5.285, 2.32, 5.906], [2.023, 6.653, 4.285], [8.659, 6.291, 8.566], [6.05, 6.355, 1.202], [4.949, 9.57, 8.211], [9.449, 4.382, 0.596], [7.189, 10.173, 2.22], [2.711, 5.492, 8.229], [2.703, 9.131, 10.113], [1.16, 7.513, 1.552], [8.208, 5.123, 3.684], [7.216, 8.09, 4.35], [10.343, 5.566, 6.019], [4.8, 2.021, 8.637], [0.664, 2.505, 2.099], [1.926, 4.627, 2.04], [7.973, 1.366, 6.533]], "Zr": [[1.705, 3.037, 9.92], [7.779, 1.62, 9.662], [0.166, 0.346, 8.315], [0.632, 7.683, 8.57], [4.193, 8.677, 2.728]]}}, "structure_relaxed_by_dft": {"cubic_cell_side_angstrom": 10.531, "positions_angstrom": {"Al": [[4.286, 8.198, 5.637], [5.594, 6.706, 8.138], [4.246, 5.055, 5.933], [4.77, 4.13, 10.243], [6.959, 3.294, 1.445], [7.369, 8.615, 9.979], [2.794, 2.073, 4.132], [10.128, 8.38, 5.558]], "N": [[4.648, 2.075, 4.377], [5.512, 8.307, 4.259], [7.125, 5.642, 8.119], [2.583, 0.345, 3.341], [7.186, 1.169, 3.0], [7.34, 7.339, 0.809], [0.473, 3.953, 1.095], [0.337, 3.95, 6.304], [8.177, 8.351, 5.774], [8.352, 0.094, 7.585], [2.15, 7.481, 0.114], [3.61, 10.141, 0.674], [8.211, 2.952, 7.368], [4.601, 7.178, 1.285], [0.538, 6.782, 5.109], [1.287, 9.597, 9.385], [1.236, 2.15, 8.182], [8.395, 3.15, 0.324], [4.204, 5.815, 9.25], [5.763, 3.952, 6.18], [1.52, 1.55, 0.97], [5.299, 0.462, 9.155], [8.727, 8.062, 8.815], [5.999, 4.749, 0.974], [2.754, 8.274, 4.45], [6.344, 8.53, 8.299], [5.453, 10.275, 2.284], [2.97, 4.313, 7.066], [1.62, 6.248, 2.596], [7.618, 3.621, 3.174], [9.306, 5.777, 10.137], [8.936, 1.914, 5.195], [1.803, 3.3, 3.125], [9.911, 6.262, 7.468], [7.132, 10.147, 0.433], [8.941, 4.875, 5.157], [3.14, 4.725, 0.851], [6.003, 3.2, 8.893]], "O": [[0.217, 9.571, 4.428], [4.398, 9.57, 6.711], [0.163, 9.045, 7.1], [10.11, 7.77, 1.264], [6.073, 1.886, 0.614], [2.075, 2.021, 5.673], [9.007, 5.468, 2.065], [7.881, 9.002, 3.115], [9.826, 1.914, 2.705], [6.457, 1.192, 6.049], [2.236, 6.956, 7.666], [3.93, 8.684, 9.119], [1.52, 4.989, 9.207], [1.665, 8.877, 2.256], [4.282, 1.859, 7.129], [4.118, 1.854, 1.991], [3.229, 5.626, 4.61], [7.37, 6.518, 3.693], [4.754, 6.693, 6.565], [9.621, 0.984, 9.801], [3.727, 2.673, 9.711]], "Si": [[3.458, 6.312, 0.271], [1.67, 9.534, 3.807], [8.445, 2.163, 3.568], [9.299, 3.392, 6.0], [6.788, 4.024, 7.599], [7.949, 8.919, 7.42], [5.394, 0.293, 0.446], [1.733, 3.1, 6.807], [5.363, 1.329, 3.06], [8.901, 6.744, 0.962], [2.841, 0.812, 1.679], [5.281, 2.318, 5.899], [2.015, 6.654, 4.283], [8.653, 6.288, 8.557], [6.053, 6.352, 1.218], [4.954, 9.568, 8.207], [9.455, 4.375, 0.585], [7.18, 10.154, 2.225], [2.711, 5.497, 8.223], [2.705, 9.129, 10.105], [1.17, 7.515, 1.548], [8.193, 5.11, 3.675], [7.198, 8.076, 4.349], [10.331, 5.567, 6.011], [4.801, 2.023, 8.635], [0.667, 2.5, 2.095], [1.94, 4.625, 2.05], [7.973, 1.365, 6.527]], "Zr": [[1.717, 3.051, 9.925], [7.779, 1.605, 9.657], [0.17, 0.348, 8.307], [0.628, 7.673, 8.568], [4.168, 8.681, 2.723]]}}, "run_times": ["melt and quench on the learned potential PET-MAD-S 1.6 (with VASP's single points, to correct its pressure), 6 runs (100 to 102 atoms): 4,531 to 6,334 s each on 4 vCPUs (AMD EPYC, Intel Xeon).", "r²SCAN+rVV10 relaxation in VASP, 6 runs (100 to 102 atoms): 174 to 436 s each on 16 vCPUs (AMD EPYC, Intel Xeon).", "r²SCAN response to a field in VASP, 4 runs (100 to 102 atoms): 1,120 to 1,624 s each on 16 vCPUs (AMD EPYC).", "r²SCAN+rVV10 force constants in VASP, 4 runs (100 to 102 atoms): 432 to 769 s each on 16 vCPUs (AMD EPYC, Intel Xeon).", "r²SCAN+rVV10 elastic constants in VASP, 6 runs (100 to 102 atoms): 630 to 1,238 s each on 16 vCPUs (AMD EPYC).", "HSE06 levels in VASP, 4 runs (100 to 102 atoms): 115 to 251 s each on 16 vCPUs (AMD EPYC, Intel Xeon).", "r²SCAN optical spectrum in VASP, 4 runs (100 to 102 atoms): 412 to 725 s each on 16 vCPUs (AMD EPYC, Intel Xeon)."]}